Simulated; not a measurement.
{"formula": "Au8InSb4", "space_group": "P-1", "property": "electric field gradients and quadrupole couplings", "method": {"name": "r²SCAN", "program": "dft", "known_error": "These runs use's own PAW data, which differ from the ground state's."}, "notes": ["The gradients are for atoms at rest. Vzz is the tensor's principal value of largest size. A coupling is the size of eQVzz/h, for the isotope's tabulated quadrupole moment Q (Stone, IAEA, INDC(NDS)-0833, 2021). A site's number counts its element's sites in the structure's order.", "Spin–orbit coupling is left out, which can move the gradients at and beside Au, In and Sb. In our tests it moved some heavy elements' by next to nothing, and Bi's in Bi₂Se₃ by over half."], "caution": "Some of these results are doubtful; see the notes after them.", "structure": {"cell": {"a": 6.7, "b": 6.927, "c": 7.812, "alpha": 78.6, "beta": 66.29, "gamma": 61.12}, "sites": [["Au", "2i", 0.1663, 0.2303, 0.651], ["Au", "2i", 0.3684, 0.7695, 0.6564], ["Au", "2i", 0.3823, 0.0078, 0.2995], ["Au", "2i", 0.4764, 0.7341, 0.9912], ["In", "1a", 0, 0, 0], ["Sb", "2i", 0.0171, 0.3825, 0.178], ["Sb", "2i", 0.2794, 0.6577, 0.3593]], "relaxed_in": "r²SCAN", "starting_structure": "a calculated one from the Alexandria database"}, "values": {"sites": {"Au1": {"Vzz_1e21_V_per_m2": 14.5, "asymmetry": 0.96, "Vzz_axis": "towards a neighbouring In", "isotope": "197Au", "quadrupole_coupling_size_MHz": 191, "highest_NQR_line_MHz": 109}, "Au2": {"Vzz_1e21_V_per_m2": -7.87, "asymmetry": 0.87, "Vzz_axis": "towards a neighbouring Au", "isotope": "197Au", "quadrupole_coupling_size_MHz": 104, "highest_NQR_line_MHz": 58.2}, "Au3": {"Vzz_1e21_V_per_m2": 12.4, "asymmetry": 0.69, "Vzz_axis": "at 87° to its shortest bond (to Sb)", "isotope": "197Au", "quadrupole_coupling_size_MHz": 164, "highest_NQR_line_MHz": 88.5}, "Au4": {"Vzz_1e21_V_per_m2": -15.6, "asymmetry": 0.58, "Vzz_axis": "towards a neighbouring Sb", "isotope": "197Au", "quadrupole_coupling_size_MHz": 206, "highest_NQR_line_MHz": 109}, "In": {"Vzz_1e21_V_per_m2": -14.5, "asymmetry": 0.64, "isotope": "115In", "quadrupole_coupling_size_MHz": 271, "highest_NQR_line_MHz": 43.6}, "Sb1": {"Vzz_1e21_V_per_m2": -8.97, "asymmetry": 0.78, "isotope": "121Sb", "quadrupole_coupling_size_MHz": 118, "highest_NQR_line_MHz": 32.3}, "Sb2": {"Vzz_1e21_V_per_m2": 10.3, "asymmetry": 0.2, "isotope": "121Sb", "quadrupole_coupling_size_MHz": 136, "highest_NQR_line_MHz": 40.4}}}, "ground_state": {"method": "r²SCAN", "program": "dft", "energy_above_hull_meV_per_atom": 59, "magnetic_order": "none"}, "notes_on_the_results": {"notes": ["By Löwdin's projections in the DFT code, Au1's d orbitals hold 9.68 electrons, and dxy + dx²−y² − (dxz + dyz)/2 − dz² is −0.06, with z along the axis of Vzz; Au3's d orbitals hold 9.72 electrons, and dxy + dx²−y² − (dxz + dyz)/2 − dz² is −0.05, with z along the axis of Vzz; Au4's d orbitals hold 9.70 electrons, and dxy + dx²−y² − (dxz + dyz)/2 − dz² is +0.07, with z along the axis of Vzz. These counts move charge from anions to cations, so they compare only between sites with like neighbours, and to about 0.03 electron. A positive imbalance makes Vzz more positive, but uneven p orbitals, which aren't counted, often outweigh it.", "The gradient at Au1, Au2, Au3 and Au4 is less sure than the known error says. Those of linear gold(I) were 11 to 38% too small, and those of square-planar gold(III) up to 1.9 mm/s off, most of all where the measured one is near zero.", "At In, Sb1 and Sb2, a coarser mesh of k-points may change the gradient by up to a quarter, or by 0.04 × 10²¹ V/m² where it is small.", "Where the asymmetry is near 1, Vzz's sign and axis say little."]}, "run_times": {"this_property": ["r²SCAN single point with electric field gradients (13 atoms, 720 k-points): 72 s on 16 vCPUs (Intel Xeon).", "r²SCAN single point with electric field gradients on a coarser k-mesh as a check (13 atoms, 336 k-points): 33 s on 16 vCPUs (Intel Xeon).", "r²SCAN single point (13 atoms, 336 k-points): 22 s on 16 vCPUs (AMD EPYC).", "Together these used 34 vCPU-minutes."]}}